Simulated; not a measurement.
{"reaction": "ZnCl(OH) → ZnCl + OH", "what": "Loss of OH from chloro(hydroxo)zinc as a radical, in the gas", "ligands": {"OH": "hydroxo"}, "about": "Each species is calculated as one uncharged molecule in vacuum, in its lowest form found, whatever its form in a real solid, liquid or vapour. Molecules are chosen to fill series, and some have never been made.", "series": ["Loss of OH from MCl(OH) as a radical, in the gas", "Loss of X from ZnClX as a radical, in the gas", "Loss of OH from Zn(OH)Z as a radical, in the gas"], "method": {"program": "The DFT code, in Gaussian basis sets, with all electrons and scalar relativity (X2C).", "structures": "Shapes, conformers and spins were searched with the learned potential OrbMol-v2. The lowest few of each spin were then relaxed in PBE0-D3(BJ), which also gave the harmonic vibrations. That used x2c-TZVPPall on C and H, and the energies' basis on other atoms.", "energies": "Single points on those structures, each with a search for lower electronic states, in x2c-TZVPPall (quadruple zeta from K on) with added diffuse functions, and with no counterpoise correction. Open shells are unrestricted, and so is a singlet where that lowers it. Each species has the spin that is lowest in ωB97M-V, which is the main method. ωB97M(2) is a double hybrid.", "CCSD(T)": "On restricted Hartree–Fock orbitals, in x2c-TZVPPall, plus MP2's change on going to x2c-QZVPPall with added diffuse functions. Hf to Hg instead have cc-pwCVTZ-PP and cc-pwCVQZ-PP, with core potentials. The valence is correlated, with any shells just under it, and the rest is frozen. It isn't extrapolated to a complete basis.", "thermal_terms": "An ideal gas at 1 bar, of rigid rotors with PBE0-D3(BJ)'s unscaled harmonic vibrations. The entropy of modes under about 100 cm⁻¹ is damped by Grimme's formula. Only one conformer counts, so entropies and free energies of floppy molecules are rough. All the methods share these terms, and the spin–orbit shift.", "charges_and_bond_orders": "Intrinsic charges and spin populations come from the DFT code's own form of intrinsic atomic orbitals, and bond orders are Wiberg–Mayer indices in similar orbitals.", "spin_orbit_coupling": "Only degenerate radicals' first-order lowering is counted, from their PBE0 orbitals, or for a free atom from the DFT code's built-in PBE atom."}, "check_against_measurements": "This reaction counts as unchecked, as the check had too few cases like it. On 36 measured main-group bond enthalpies (nearly all to H, halogens or alkyls, and none of them to Ga or In), ωB97M-V is off by a mean of 10 kJ/mol (3.1%), and passes the marks that were set beforehand.", "check_of_the_search": "Of 139 random reactions that were searched again, with 2.5 times the effort and other random starts, 0 of 263 species and 2 of 32 saddles came out over 4 kJ/mol lower. The largest fall in a barrier was 41 kJ/mol (13%). The reaction enthalpies moved by a mean of 0.1 kJ/mol (0.04%). That leaves out 1 whose repeat hadn't ended.", "products_less_reactants": {"enthalpy_at_298_K_kJ_per_mol": {"ωB97M-V": 404.0, "PBE0-D3(BJ)": 388.9, "r²SCAN-D4": 394.2, "ωB97M(2)": 409.9, "CCSD(T)": 416.7}, "agreement": "The 5 values agree on its sign. They span 28 kJ/mol, or 7% of ωB97M-V's.", "its_parts_kJ_per_mol": {"ωB97M-V electronic energy": 412.6, "spin–orbit shift": -0.8, "PBE0-D3(BJ) zero-point energy": -12.0, "heating to 298 K": 4.2}, "PBE0-D3(BJ)_entropy_at_298_K_J_per_mol_K": 140, "ωB97M-V_Gibbs_energy_at_1_bar_kJ_per_mol": {"298 K": 362, "500 K": 333, "700 K": 305}, "D3(BJ)_dispersion's_part_of_PBE0's_value_kJ_per_mol": 1.9}, "the_broken_bond_in_PBE0-D3(BJ)": {"ligand": "OH", "distances_Å": {"Zn–O": 1.756}, "bond_order": 0.5, "relaxed_force_constant_N_per_m": 376, "ligand's_intrinsic_charge_e": -0.71, "ligand's_Bader_charge_e": -0.6, "electronic_energy_to_part_the_unrelaxed_fragments_kJ_per_mol": 401, "their_relaxation_afterwards_kJ_per_mol": {"the rest": -4, "the ligand": 0}}, "ceilings_on_the_rate": {"method": "A rough ceiling, as no path was searched: the equilibrium constant, times the rate at which the two products would rejoin if every collision of hard spheres 5 Å across did so, and at most kT/h. A barrier to rejoining, a change of spin or the need to line up makes the real rate lower, perhaps by powers of ten. It's the forward rate alone, in the high-pressure limit, so a small molecule at a reactor's pressure can be far slower, and a surface far faster. The rates aren't checked against measurements, and an error of 10 kJ/mol changes one 8-fold at 300 °C. The methods share their entropies, whose error can be tenfold too, and isn't in the spread.", "200 °C": {"log10_of_the_rate_per_s": {"ωB97M-V": -27.2, "PBE0-D3(BJ)": -25.6, "r²SCAN-D4": -26.1, "ωB97M(2)": -27.9, "CCSD(T)": -28.6}, "spread_across_methods_in_powers_of_ten": 3.1, "in_ωB97M-V": {"set_by": "the products' parting", "ΔH_kJ_per_mol": 404, "log10_of_the_prefactor_of_exp(−ΔH/RT)_per_s": 17.4}}, "300 °C": {"log10_of_the_rate_per_s": {"ωB97M-V": -19.5, "PBE0-D3(BJ)": -18.1, "r²SCAN-D4": -18.6, "ωB97M(2)": -20.0, "CCSD(T)": -20.6}, "spread_across_methods_in_powers_of_ten": 2.5, "in_ωB97M-V": {"set_by": "the products' parting", "ΔH_kJ_per_mol": 404, "log10_of_the_prefactor_of_exp(−ΔH/RT)_per_s": 17.3}}, "400 °C": {"log10_of_the_rate_per_s": {"ωB97M-V": -14.0, "PBE0-D3(BJ)": -12.9, "r²SCAN-D4": -13.3, "ωB97M(2)": -14.5, "CCSD(T)": -15.0}, "spread_across_methods_in_powers_of_ten": 2.2, "in_ωB97M-V": {"set_by": "the products' parting", "ΔH_kJ_per_mol": 403, "log10_of_the_prefactor_of_exp(−ΔH/RT)_per_s": 17.3}}}, "species": [{"species": "ZnCl(OH)", "name": "chloro(hydroxo)zinc", "formula": "HClOZn", "spin": "singlet", "starts_relaxed": {"by the learned potential": 24, "by DFT, until clearly higher": 3}, "in_PBE0-D3(BJ)": {"bonds_to_the_centre": [{"ligand": "Cl", "count": 1, "distances_Å": {"Zn–Cl": 2.065}, "bond_order": 0.52, "relaxed_force_constant_N_per_m": 271, "ligand's_intrinsic_charge_e": -0.67}, {"ligand": "OH", "count": 1, "distances_Å": {"Zn–O": 1.756}, "bond_order": 0.5, "relaxed_force_constant_N_per_m": 376, "ligand's_intrinsic_charge_e": -0.71}], "angles_degrees": {"Cl–Zn–O": [176]}, "centre's_charge_e": {"intrinsic": 1.38, "Bader": 1.17}, "dipole_moment_D": 1.59, "highest_filled_level_eV": -8.69, "orbital_gap_eV": 7.23, "zero_point_energy_kJ_per_mol": 36.7, "entropy_at_298_K_J_per_mol_K": 288, "strongest_harmonic_infrared_bands_[cm⁻¹,km/mol]": [[140, 20], [422, 12], [717, 112], [800, 46], [3920, 71]], "atoms_Å": "Zn 0.000 0.000 0.000; Cl -0.790 -0.528 -1.833; O 0.763 0.377 1.536; H 0.289 1.005 2.080"}}, {"species": "ZnCl", "name": "zinc monochloride", "formula": "ClZn", "spin": "doublet", "⟨S²⟩_in_ωB97M-V": 0.753, "starts_relaxed": {"by the learned potential": 8, "by DFT, until clearly higher": 1}, "in_PBE0-D3(BJ)": {"bonds_to_the_centre": [{"ligand": "Cl", "count": 1, "distances_Å": {"Zn–Cl": 2.141}, "bond_order": 0.5, "relaxed_force_constant_N_per_m": 191, "ligand's_intrinsic_charge_e": -0.76}], "centre's_charge_e": {"intrinsic": 0.76, "Bader": 0.58}, "centre's_intrinsic_spin_population": 0.76, "dipole_moment_D": 2.68, "highest_filled_level_eV": -6.67, "orbital_gap_eV": 3.07, "zero_point_energy_kJ_per_mol": 2.2, "entropy_at_298_K_J_per_mol_K": 244, "strongest_harmonic_infrared_bands_[cm⁻¹,km/mol]": [[376, 42]], "atoms_Å": "Zn 0.000 0.000 0.000; Cl 0.016 0.738 2.009"}}, {"species": "OH", "name": "hydroxyl radical", "formula": "HO", "smiles": "[OH]", "spin": "doublet", "⟨S²⟩_in_ωB97M-V": 0.753}], "run_times": ["search over shapes, conformers and spins, with the learned potential OrbMol-v2, 3 runs (2 to 4 atoms): 13 to 15 s each on 4 vCPUs (AMD EPYC, Intel Xeon).", "PBE0-D3(BJ) relaxations and vibrations, in the DFT code, 3 runs (2 to 4 atoms): 5 to 54 s each on 4 vCPUs (AMD EPYC).", "single points in four functionals, with PBE0's charges and bond orders, in the DFT code, 3 runs (2 to 4 atoms): 8 to 31 s each on 4 vCPUs (AMD EPYC).", "CCSD(T) in a triple-zeta basis, and MP2 in a quadruple-zeta one, in the DFT code (4 atoms): 8 s on 8 vCPUs (AMD EPYC).", "CCSD(T) in a triple-zeta basis, and MP2 in a quadruple-zeta one, in the DFT code, 2 runs (2 atoms): 3 to 9 s each on 4 vCPUs (AMD EPYC).", "PBE0-D3(BJ) single points of the two unrelaxed fragments, in the DFT code (2 atoms): 6 s on 4 vCPUs (AMD EPYC)."]}